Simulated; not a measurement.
{"formula": "Zr2Au6Zn", "space_group": "C2/m", "property": "electric field gradients and quadrupole couplings", "method": {"name": "r²SCAN", "program": "dft", "known_error": "These runs use's own PAW data, which differ from the ground state's."}, "notes": ["The gradients are for atoms at rest. Vzz is the tensor's principal value of largest size. A coupling is the size of eQVzz/h, for the isotope's tabulated quadrupole moment Q (Stone, IAEA, INDC(NDS)-0833, 2021). A site's number counts its element's sites in the structure's order.", "Spin–orbit coupling is left out, which can move the gradients at and beside Au. In our tests it moved some heavy elements' by next to nothing, and Bi's in Bi₂Se₃ by over half."], "caution": "Some of these results are doubtful; see the notes after them.", "values": {"sites": {"Zr": {"Vzz_1e21_V_per_m2": -3.53, "asymmetry": 0.48, "isotope": "91Zr", "quadrupole_coupling_size_MHz": 15.0, "highest_NQR_line_MHz": 4.32}, "Au1": {"Vzz_1e21_V_per_m2": 11.2, "asymmetry": 0.61, "Vzz_axis": "along b", "isotope": "197Au", "quadrupole_coupling_size_MHz": 148, "highest_NQR_line_MHz": 78.2}, "Au2": {"Vzz_1e21_V_per_m2": -12.2, "asymmetry": 0.57, "Vzz_axis": "at 81° to its shortest bond (to Zr)", "isotope": "197Au", "quadrupole_coupling_size_MHz": 161, "highest_NQR_line_MHz": 84.9}, "Zn": {"Vzz_1e21_V_per_m2": 0.99, "asymmetry": 0.49, "isotope": "67Zn", "quadrupole_coupling_size_MHz": 2.93, "highest_NQR_line_MHz": 0.843}}}, "structure": {"cell": {"a": 4.976, "b": 15.193, "c": 4.964, "beta": 119.37}, "sites": [["Zr", "4g", 0, 0.1618, 0], ["Au", "4i", 0.3332, 0, 0.1734], ["Au", "8j", 0.1672, 0.3339, 0.3314], ["Zn", "2c", 0, 0, 0.5]], "relaxed_in": "r²SCAN", "starting_structure": "a calculated one from the Alexandria database"}, "ground_state": {"method": "r²SCAN", "program": "dft", "energy_above_hull_meV_per_atom": 33, "magnetic_order": "none"}, "notes_on_the_results": {"notes": ["By Löwdin's projections in the DFT code, Au1's d orbitals hold 9.69 electrons, and dxy + dx²−y² − (dxz + dyz)/2 − dz² is +0.06, with z along the axis of Vzz; Au2's d orbitals hold 9.61 electrons, and dxy + dx²−y² − (dxz + dyz)/2 − dz² is +0.03, with z along the axis of Vzz. These counts move charge from anions to cations, so they compare only between sites with like neighbours, and to about 0.03 electron. A positive imbalance makes Vzz more positive, but uneven p orbitals, which aren't counted, often outweigh it.", "The gradient at Au1 and Au2 is less sure than the known error says. Those of linear gold(I) were 11 to 38% too small, and those of square-planar gold(III) up to 1.9 mm/s off, most of all where the measured one is near zero.", "At Zr and Zn, a coarser mesh of k-points may change the gradient by up to a quarter, or by 0.04 × 10²¹ V/m² where it is small."]}, "run_times": {"this_property": ["r²SCAN single point with electric field gradients (9 atoms, 3,072 k-points): 1.7 min on 16 vCPUs (Intel Xeon).", "r²SCAN single point with electric field gradients on a coarser k-mesh as a check (9 atoms, 1,404 k-points): 60 s on 16 vCPUs (Intel Xeon).", "r²SCAN single point (9 atoms, 600 k-points): 18 s on 16 vCPUs (AMD EPYC).", "Together these used 47 vCPU-minutes."]}}